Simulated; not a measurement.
{"property": "adsorption energy", "adsorbate": "SiI4", "adsorbate_name": "silicon tetraiodide", "adsorbate_formula": "I4Si", "surface": "Ru(0001), with a quarter layer of O in hcp hollows (2×2)", "series": ["Adsorption of the compounds SiX4 on Ru(0001), with a quarter layer of O in hcp hollows (2×2), changing the ligands", "Adsorption of the compounds MI4 on Ru(0001), with a quarter layer of O in hcp hollows (2×2), changing the central atom M", "Adsorption of SiI4 on the metals, nitrides and oxides that meet in selective deposition, changing the surface", "Adsorption of SiI4 on Ru(0001), changing how the surface is ended"], "definition": "The energy of the slab with one adsorbate, less those of the relaxed clean slab and the free adsorbate, so that a negative one means binding. It has no zero-point, thermal or spin–orbit term.", "method": "Plane-wave PAW DFT, with a dipole correction and Gaussian smearing of 0.2 eV, extrapolated to none. r²SCAN+rVV10 relaxed the slabs at a cutoff of 570 eV with a shifted 2×2 mesh, and their energies are single points with a shifted 3×3 mesh. rev-vdW-DF2 and vdW-DF2 each relaxed the lowest structure and its references again, with no search of its own (so a looser form may be lower in it) and with the slab scaled to its own lattice, at 510 eV (570 for vdW-DF2). The free adsorbate is in a box, at Γ with 0.01 eV of smearing. The DFT code's cutoffs are the middle of a smooth edge, and its single points have its search for lower electronic states. The slab's runs have no spin.", "slab": "The slab was cut from the bulk crystal, with 4 atomic layers. The lowest 2 are held at the bulk's places. Its cell has 64 Ru and 4 O, and one adsorbate on one side, which is 0.99 per nm².", "search": "The learned potential PET-MAD with D3 and another learned potential proposed poses from 208 starts and 48 further moves. DFT took a few steps in 10 trials, and went on to relax 2. The search was for the whole molecule, and didn't look for its reactions, whose products may lie much lower. Starts were put in contact, so a barrier may lie between the gas and a structure here.", "known_errors": "This sort of face wasn't checked against measurements. On others r²SCAN+rVV10 mostly bound small adsorbates too strongly, with mean errors of 23% for atoms, radicals and CO on bare metals, 31% for other molecules there and 41% on bare conducting compounds. Against the RPA on its own structures, on Cu, Ru, Mo and TiN, r²SCAN+rVV10 bound molecules more strongly by 0.42 eV on average (44%, in 38 cases), and atoms and radicals by 0.45 eV (12%, in 17). rev-vdW-DF2 did so by 21% and 13%. In 70 random cases, two searches that were at least as thorough as this one differed by over 0.05 eV in five (by up to 1.2 eV, or about 50%), and in a sixth only one of them found a minimum with the molecule whole. So a lower structure is missed in a few per cent or more. In 25 cases, 1.3 to 2 times the area moved the energy by 0.02 eV on average (1%), and 0.19 at most. On ten metallic faces two more held layers moved CO's and O's energies by 0.06 eV on average (2%), and by 0.13 at most.", "adsorption_energy_eV": {"r²SCAN+rVV10": -3.31, "rev-vdW-DF2": -2.97, "vdW-DF2": -2.0}, "agreement": "The 3 functionals agree on the sign. They span 1.31 eV, or 40% of r²SCAN+rVV10's value.", "lower_product_from_another_start": {"about": "So in r²SCAN+rVV10 the whole adsorbate is at best metastable. The barrier to this wasn't calculated and may be high, and other products may lie lower.", "binding": "It is split into ISi (bonded to the surface's O and Ru) and 3 × I (bonded to the surface's Ru). Within the adsorbate 3 I–Si bonds opened. Within the slab 3 Ru–O bonds opened and 1 Ru–O bond formed.", "energy_from_the_same_zero_eV": {"r²SCAN+rVV10": -6.03, "rev-vdW-DF2": -5.6, "vdW-DF2": -4.02}}, "log10_of_the_desorption_rate_per_s": {"about": "Only an estimate, which takes the binding energy for the barrier. Its prefactor of 1e16 per second is assumed, and could be off by two or three powers of ten. Each 0.1 eV of error in the energy is about another, and r²SCAN+rVV10 mostly binds too strongly, so the true rate is probably higher, and may lie outside the range. A reaction may come first.", "150 °C": {"r²SCAN+rVV10": -23, "range_over_the_functionals": [-23, -8]}, "300 °C": {"r²SCAN+rVV10": -13, "range_over_the_functionals": [-13, -2]}}, "in_r²SCAN+rVV10": {"geometry": {"about": "A bond here is a distance within 0.4 Å of the sum of two covalent radii, or 0.3 Å with H.", "binding": "3 of its I are each bonded to 1 Ru of the surface; its Si is bonded to 1 O of the surface.", "bonds_to_the_surface": {"adsorbate I (which had bonds to 1 Si) to surface Ru": {"ang": [2.76, 2.76, 2.76], "bond_index_ICOBI": [0.36, 0.36, 0.36]}, "adsorbate Si (which had bonds to 4 I) to surface O (which had bonds to 3 Ru)": {"ang": [1.68], "bond_index_ICOBI": [0.65]}}, "height_of_its_lowest_I_over_the_outermost_O_ang": 1.54, "its_most_changed_bonds_free_and_adsorbed_ang": {"I–Si": [[2.438, 2.698], [2.438, 2.698], [2.438, 2.698], [2.438, 2.523]]}, "largest_move_in_the_slab_but_for_H_ang": {"O": 0.12}, "shortest_distance_to_its_periodic_images_ang": 6.13}, "parts_of_the_energy_eV": {"straining_the_slab": 0.43, "straining_the_adsorbate": 1.61, "between_its_periodic_images_without_the_slab": -0.01, "joining_the_two_in_those_shapes": -5.34}, "rVV10's_term_within_the_whole_eV": -1.04, "bader_charges_e": {"net_on_the_adsorbate's_atoms": 0.56, "at_its_closest_bonds_before_and_after": {"adsorbate I (which had bonds to 1 Si)": [-0.51, -0.27], "surface Ru": [-0.01, 0.0], "adsorbate Si (which had bonds to 4 I)": [2.04, 1.76], "surface O (which had bonds to 3 Ru)": [-0.93, -1.4]}}, "dipole_of_the_free_adsorbate_debye": 0.02, "work_function_clean_and_covered_eV": [5.29, 4.87], "d_band_centre_of_the_clean_site_from_the_fermi_level_eV": {"Ru": -1.64}, "vibrations": {"about": "Harmonic and unscaled. The slab is fixed but for atoms bonded to the adsorbate (unless 6.5 or more times as heavy as their partner), so some modes are partly the slab's. The zero-point change is with all of it fixed. The adsorbed list has only modes with over 12% of their kinetic energy on the adsorbate, so it may lack the I–Ru and Si–O stretching against the surface, in which mostly the slab's lighter atom moves. Modes against the surface are rough, and those under 100 cm⁻¹ aren't listed.", "free_per_cm": [404, 402, 402, 168], "adsorbed_per_cm": [696, 371, 229, 228, 121, 101], "change_of_zero_point_energy_on_adsorption_eV": 0.01}, "structure": {"about": "In Å, from the slab's nearest atom, with z along the outward normal.", "cell_ang": [[10.788, 0.0, 0.0], [-5.394, 9.343, 0.0], [0.0, 0.0, 28.0]], "adsorbate": ["Si 0.00 0.00 1.68", "I 2.32 1.35 1.45", "I 0.00 0.00 4.21", "I -2.33 1.35 1.44", "I 0.00 -2.69 1.45"], "nearest_atoms_of_the_slab": ["O 0.00 0.00 0.00", "Ru -2.67 1.54 -1.29", "Ru 0.00 -3.07 -1.29", "Ru 2.66 1.54 -1.29", "Ru 1.43 -0.83 -1.32", "Ru 0.00 1.66 -1.32", "Ru -1.43 -0.82 -1.32", "O -2.71 -4.66 -0.13", "O -2.68 4.68 -0.13", "O -5.39 -0.02 -0.13", "Ru -1.26 3.86 -1.26", "Ru -3.97 -0.83 -1.26", "Ru 2.70 -3.02 -1.27", "Ru 1.26 3.86 -1.27", "Ru -2.71 -3.02 -1.27", "Ru 3.97 -0.83 -1.27"]}}, "as_the_other_functionals_relaxed_it": {"rev-vdW-DF2": {"lattice_longer_by_percent": 0.5, "bond_from_its_I_to_Ru_ang": 2.75}, "vdW-DF2": {"lattice_longer_by_percent": 3.6, "binding": "Its Si is bonded to 1 O of the surface; 3 of its I are each bonded to 1 Ru of the surface.", "bond_from_its_Si_to_O_ang": 1.73}}, "orbital_levels_from_the_vacuum_eV": {"about": "An empty level within 1.2 eV of the vacuum is left out.", "r²SCAN+rVV10": {"free_adsorbate": {"highest_filled": -6.88, "lowest_empty": -3.25}}}, "runs_below": "They are those on the slab with its adsorbate, and any that ran out of memory. The references' had like inputs, and are left out with their warnings. The first steps were stopped after six on purpose, which the DFT code can call a failure.", "run_times": ["relaxations with a learned potential, and not DFT (73 atoms): 20 s on one shared H100.", "search for poses with the learned potential PET-MAD-S 1.6.0 and D3 (73 atoms): 570 s on 16 vCPUs (Intel Xeon).", "r²SCAN+rVV10 first steps from several poses in the DFT code, 3 runs (73 atoms): 510 to 942 s each on 8 vCPUs (AMD EPYC, Intel Xeon).", "r²SCAN+rVV10 relaxation (73 atoms): 822 s on 8 vCPUs (Intel Xeon).", "r²SCAN+rVV10 forces at displaced structures, for vibrations, in the DFT code (73 atoms): 7,539 s on 8 vCPUs (Intel Xeon).", "r²SCAN+rVV10 single point, 2 runs (73 atoms): 560 to 1,374 s each on 8 vCPUs (Intel Xeon).", "rev-vdW-DF2 relaxation, 2 runs (73 atoms): 237 to 302 s each on 8 vCPUs (Intel Xeon).", "rev-vdW-DF2 single point, 2 runs (73 atoms): 134 to 149 s each on 8 vCPUs (Intel Xeon).", "vdW-DF2 relaxation, 2 runs (73 atoms): 683 to 817 s each on 8 vCPUs (Intel Xeon).", "vdW-DF2 single point, 2 runs (73 atoms): 88 to 102 s each on 8 vCPUs (AMD EPYC)."]}